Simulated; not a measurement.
{"material": "amorphous La₀.₅Tb₀.₅O₁.₀₉N₀.₂₇ on Si", "family": "amorphous insulators on silicon, germanium and other cubic channels", "design": {"channel": "Si", "host": "Tb", "guest": "La", "share": 0.5, "nitrogen": 0.2}, "what": "one periodic stack of amorphous La₀.₅Tb₀.₅O₁.₀₉N₀.₂₇ and Si(001), with two interfaces", "formula": "La23Tb23N16O61Si88", "method": "A stack is periodic, with two abrupt interfaces on Si(001), and has no native oxide, interlayer, hydrogen or fixed charge. The insulator has just enough extra anions to take the electrons of the faces' cut bonds. The insulator was melted and quenched between the faces by the learned potential PET-MAD, with every mass set to 25 u, under restraints that keep the channel whole, its back bonds free of anions, the anions apart and the film unpolarised. Then r²SCAN relaxed it for up to about eight steps at one k-point, with the channel's inner planes held, and lined up the two sides by the potentials at their atoms. The insulator's edges are medians over 6 cells of the glass alone, which PET-MAD quenched and r²SCAN relaxed. They are from PBE0 with 1/ε∞ of exact exchange, in one snapshot of PET-MAD's zero-point and 300 K vibrations. The channel's edges are HSE06's at r²SCAN's lattice, with the valence edge raised as spin–orbit coupling raises r²SCAN's. The code is our DFT code, but for the channel's lattice and spin–orbit shift and the glass's ε∞, which are VASP's.", "check_against_measurements": {"summary": "This method failed its check, against internal photoemission from one group on 12 channels and photoemission from seven groups on silicon. Between channels, a change in the insulator's conduction edge over the channel's valence edge was 0.68 eV off (root mean square), where 0.5 was allowed and predicting no change gives 0.70. A change of insulator was 0.69 eV off for electrons, against 0.64, and 0.87 for holes, against 0.92. Without silica, both were about twice as far off as predicting no change. Against internal photoemission, the conduction edges of insulators other than silica lay 0.5 eV too low on silicon, on average, and 0.5 eV too high on germanium. Barriers for holes were 0.7 eV too high on average, and Al₂O₃'s and HfO₂'s on silicon 0.9 to 2.3 eV too high. Nine of the alloy channels weren't compared, SiGe among them. The channel's gap, which the barrier for electrons subtracts, is unchecked, as are the density, the permittivity and the bonds.", "properties": {}}, "known_limit": "Where our DFT code holds a lanthanide's 4f shell in the core, it uses pslibrary's PAW files with an added f projector. That projector was set by agreement with VASP, so a repeat in VASP isn't wholly independent.", "caveats": ["The potential feels no long-range field, and it sets where the ions near the interface end up, and so the interface's dipole. Melting eight pairs again in r²SCAN moved their mean barriers by up to 0.7 eV, and the standard errors leave that out.", "A stack has a gap if r²SCAN gives it over 0.3 eV at its one k-point. The others are averaged in, and the mean is unsound if they are the majority.", "The learned potential treated Tb as Y. DFT has Tb with its 4f shell in the core, so the edges leave out any 4f levels.", "By our own rule, a cell is partly crystallised if its cations' strongest Bragg peak is over half a perfect crystal's. Glassy ones have 0.15 to 0.4 of it, and some lie between.", "The hybrid's gaps of these glasses can miss those of real films by about 2 eV either way. Silica's is 9.9 eV against a measured 8.9 (Afanas'ev and Stesmans, 2000)."], "against_photoemission": "This very pair wasn't compared. In the check's AlLaO₃ on Si, the insulator's conduction edge over the channel's valence edge is within 0.1 eV of one group's measured value, and the barrier for holes is 0.36 eV above what follows from that group's gap of the insulator. In the check's LaLuO₃ on Si, the insulator's conduction edge over the channel's valence edge is 0.12 eV below one group's measured value, and the barrier for holes is 0.21 eV above what follows from that group's gap of the insulator. In the check's LaScO₃ on Si, the insulator's conduction edge over the channel's valence edge is 0.18 eV below one group's measured value, and the barrier for holes is within 0.1 eV of what follows from that group's gap of the insulator. Nitrogen moves the valence edge, and this design may miss by another amount.", "this_stack": {"electron_barrier_ev": 1.329, "hole_barrier_ev": 0.966, "r2scan_gap_at_one_k_point_ev": 0.481}, "mean_of_all_stacks": {"electron_barrier_ev": 1.072, "hole_barrier_ev": 1.227, "percent_with_a_gap": 80.0}, "partly_crystallised": false, "strongest_bragg_peak_of_the_cations": 0.246, "mean_atom_of_the_channel_faces": {"bonds_to_insulator_anions": 1.875, "bonds_to_insulator_cations": 0.0, "bonds_along_the_face": 0.125, "share_with_under_four_bonds": 0.0}, "largest_force_left_ev_angstrom": 0.512, "quench_ps": 13.8, "structure_from_learned_potential": {"lattice_angstrom": [[10.88, 0.0, 0.0], [0.0, 10.88, 0.0], [0.0, 0.0, 33.329]], "sites_fractional": [["Si", 0.0122, 0.0213, 0.4067], ["Si", 0.2153, 0.2407, 0.4072], ["Si", 0.0081, 0.5288, 0.4161], ["Si", 0.2354, 0.7107, 0.4141], ["Si", 0.5346, 0.0256, 0.4124], ["Si", 0.7467, 0.2286, 0.4064], ["Si", 0.5343, 0.5488, 0.4065], ["Si", 0.6982, 0.715, 0.4062], ["Si", 0.1067, 0.3833, 0.3689], ["Si", 0.3765, 0.1293, 0.3721], ["Si", 0.1286, 0.8667, 0.373], ["Si", 0.3756, 0.6275, 0.3663], ["Si", 0.6289, 0.3803, 0.3703], ["Si", 0.8774, 0.1234, 0.3625], ["Si", 0.6182, 0.8767, 0.3666], ["Si", 0.8704, 0.6296, 0.3706], ["Si", 0.0005, 0.2528, 0.3248], ["Si", 0.2519, 0.998, 0.3301], ["Si", 0.9991, 0.7522, 0.3288], ["Si", 0.2472, 0.4973, 0.3278], ["Si", 0.4995, 0.2542, 0.329], ["Si", 0.7484, 0.9956, 0.3256], ["Si", 0.4975, 0.7521, 0.3254], ["Si", 0.753, 0.501, 0.3277], ["Si", 0.125, 0.125, 0.2856], ["Si", 0.375, 0.375, 0.2856], ["Si", 0.125, 0.625, 0.2856], ["Si", 0.375, 0.875, 0.2856], ["Si", 0.625, 0.125, 0.2856], ["Si", 0.875, 0.375, 0.2856], ["Si", 0.625, 0.625, 0.2856], ["Si", 0.875, 0.875, 0.2856], ["Si", 0.0, 0.0, 0.2448], ["Si", 0.25, 0.25, 0.2448], ["Si", 0.0, 0.5, 0.2448], ["Si", 0.25, 0.75, 0.2448], ["Si", 0.5, 0.0, 0.2448], ["Si", 0.75, 0.25, 0.2448], ["Si", 0.5, 0.5, 0.2448], ["Si", 0.75, 0.75, 0.2448], ["Si", 0.125, 0.375, 0.204], ["Si", 0.375, 0.125, 0.204], ["Si", 0.125, 0.875, 0.204], ["Si", 0.375, 0.625, 0.204], ["Si", 0.625, 0.375, 0.204], ["Si", 0.875, 0.125, 0.204], ["Si", 0.625, 0.875, 0.204], ["Si", 0.875, 0.625, 0.204], ["Si", 0.0, 0.25, 0.1632], ["Si", 0.25, 0.0, 0.1632], ["Si", 0.0, 0.75, 0.1632], ["Si", 0.25, 0.5, 0.1632], ["Si", 0.5, 0.25, 0.1632], ["Si", 0.75, 0.0, 0.1632], ["Si", 0.5, 0.75, 0.1632], ["Si", 0.75, 0.5, 0.1632], ["Si", 0.125, 0.125, 0.1224], ["Si", 0.375, 0.375, 0.1224], ["Si", 0.125, 0.625, 0.1224], ["Si", 0.375, 0.875, 0.1224], ["Si", 0.625, 0.125, 0.1224], ["Si", 0.875, 0.375, 0.1224], ["Si", 0.625, 0.625, 0.1224], ["Si", 0.875, 0.875, 0.1224], ["Si", 0.9936, 0.0032, 0.081], ["Si", 0.2461, 0.255, 0.0812], ["Si", 0.003, 0.4994, 0.08], ["Si", 0.2511, 0.7465, 0.0806], ["Si", 0.5026, 0.9984, 0.0808], ["Si", 0.7521, 0.2468, 0.0793], ["Si", 0.5031, 0.4995, 0.0819], ["Si", 0.7468, 0.7544, 0.0816], ["Si", 0.1302, 0.3809, 0.0361], ["Si", 0.3732, 0.1253, 0.0431], ["Si", 0.1189, 0.8738, 0.0427], ["Si", 0.3797, 0.6186, 0.0395], ["Si", 0.6321, 0.3818, 0.0398], ["Si", 0.868, 0.1179, 0.0351], ["Si", 0.629, 0.8786, 0.037], ["Si", 0.8742, 0.6306, 0.0425], ["Si", 0.0159, 0.2326, 0.9981], ["Si", 0.2273, 0.014, 0.0037], ["Si", 0.9773, 0.7703, 0.0005], ["Si", 0.2919, 0.4776, 0.992], ["Si", 0.4877, 0.2655, 0.0048], ["Si", 0.7711, 0.9634, 0.9875], ["Si", 0.523, 0.7274, 0.0004], ["Si", 0.7386, 0.5313, 0.9986], ["O", 0.6616, 0.3445, 0.5543], ["Tb", 0.9676, 0.4318, 0.6619], ["O", 0.5114, 0.9682, 0.7297], ["La", 0.4892, 0.7818, 0.49], ["N", 0.4868, 0.5814, 0.8478], ["N", 0.9783, 0.2684, 0.9506], ["Tb", 0.0706, 0.5063, 0.5659], ["La", 0.7698, 0.7194, 0.6949], ["N", 0.268, 0.9628, 0.958], ["La", 0.7431, 0.9789, 0.4823], ["Tb", 0.817, 0.2359, 0.5773], ["N", 0.8713, 0.8517, 0.9727], ["La", 0.4226, 0.4028, 0.7664], ["La", 0.6431, 0.3789, 0.4855], ["N", 0.2654, 0.536, 0.9461], ["O", 0.0503, 0.8574, 0.5913], ["O", 0.6722, 0.5734, 0.516], ["La", 0.7562, 0.2538, 0.937], ["Tb", 0.8298, 0.1098, 0.6774], ["Tb", 0.1732, 0.6427, 0.731], ["N", 0.4966, 0.9624, 0.4567], ["O", 0.4036, 0.8475, 0.8028], ["O", 0.0647, 0.7883, 0.7008], ["La", 0.6149, 0.4092, 0.6792], ["O", 0.8814, 0.931, 0.8206], ["La", 0.9833, 0.15, 0.8222], ["O", 0.332, 0.7908, 0.6011], ["N", 0.391, 0.1449, 0.5944], ["O", 0.4862, 0.5245, 0.453], ["Tb", 0.009, 0.5146, 0.8281], ["O", 0.1502, 0.093, 0.5177], ["Tb", 0.3107, 0.6891, 0.8222], ["O", 0.0247, 0.3473, 0.7828], ["La", 0.6878, 0.9918, 0.7676], ["O", 0.7201, 0.7082, 0.6248], ["O", 0.9901, 0.3112, 0.553], ["O", 0.1346, 0.4673, 0.7078], ["O", 0.6129, 0.3455, 0.8952], ["O", 0.8318, 0.5234, 0.7045], ["O", 0.1243, 0.1235, 0.9941], ["O", 0.1454, 0.6285, 0.5214], ["O", 0.102, 0.5746, 0.6276], ["O", 0.6983, 0.7545, 0.8781], ["O", 0.6326, 0.6334, 0.9822], ["O", 0.1333, 0.3005, 0.6439], ["Tb", 0.8387, 0.3724, 0.7536], ["Tb", 0.4537, 0.9495, 0.5803], ["La", 0.0538, 0.476, 0.9311], ["N", 0.2568, 0.3916, 0.5571], ["Tb", 0.717, 0.9744, 0.8728], ["O", 0.3155, 0.6941, 0.6821], ["Tb", 0.4867, 0.7073, 0.6389], ["O", 0.6044, 0.0626, 0.8271], ["La", 0.3522, 0.1093, 0.4895], ["O", 0.3638, 0.1561, 0.9027], ["N", 0.508, 0.4926, 0.6205], ["O", 0.098, 0.3886, 0.871], ["O", 0.305, 0.7489, 0.4554], ["O", 0.9352, 0.5046, 0.4581], ["O", 0.3478, 0.9154, 0.5236], ["O", 0.6255, 0.4022, 0.7596], ["La", 0.9927, 0.2114, 0.4869], ["Tb", 0.6732, 0.6308, 0.8199], ["O", 0.0794, 0.0694, 0.7622], ["O", 0.809, 0.5017, 0.9558], ["Tb", 0.7093, 0.5337, 0.5836], ["O", 0.8124, 0.485, 0.8145], ["N", 0.9297, 0.2685, 0.7012], ["O", 0.8023, 0.1607, 0.875], ["O", 0.8196, 0.2857, 0.4447], ["La", 0.1234, 0.2527, 0.7249], ["O", 0.8977, 0.8389, 0.5179], ["Tb", 0.4569, 0.3288, 0.5707], ["O", 0.6507, 0.1898, 0.6782], ["Tb", 0.8506, 0.6498, 0.4979], ["N", 0.1459, 0.5904, 0.426], ["N", 0.6473, 0.1256, 0.4252], ["O", 0.458, 0.7791, 0.9589], ["Tb", 0.4964, 0.7375, 0.8937], ["N", 0.1267, 0.0215, 0.8593], ["O", 0.8071, 0.3962, 0.6226], ["La", 0.6595, 0.2785, 0.8296], ["N", 0.9734, 0.6483, 0.8822], ["O", 0.4356, 0.274, 0.8262], ["O", 0.1176, 0.1275, 0.419], ["O", 0.8372, 0.9401, 0.7175], ["O", 0.5309, 0.9137, 0.64], ["Tb", 0.4633, 0.0265, 0.9442], ["O", 0.4594, 0.295, 0.5039], ["La", 0.2798, 0.4835, 0.4881], ["Tb", 0.0409, 0.8261, 0.8508], ["Tb", 0.831, 0.6918, 0.9246], ["O", 0.8884, 0.6011, 0.5596], ["O", 0.0491, 0.6913, 0.9655], ["O", 0.3898, 0.3618, 0.9832], ["Tb", 0.0044, 0.8927, 0.7538], ["O", 0.3506, 0.6097, 0.7628], ["O", 0.2878, 0.7631, 0.885], ["La", 0.1341, 0.8455, 0.528], ["O", 0.6237, 0.8933, 0.5415], ["O", 0.8228, 0.1356, 0.5195], ["O", 0.7061, 0.0125, 0.9451], ["O", 0.557, 0.1936, 0.9689], ["N", 0.1002, 0.7131, 0.7959], ["O", 0.2397, 0.2937, 0.4525], ["La", 0.8268, 0.8625, 0.5834], ["O", 0.9418, 0.0049, 0.4489], ["O", 0.5755, 0.656, 0.6968], ["N", 0.4057, 0.3261, 0.6999], ["O", 0.7939, 0.189, 0.7821], ["O", 0.7216, 0.7602, 0.453], ["O", 0.8445, 0.0683, 0.6138], ["La", 0.4692, 0.0955, 0.6734], ["Tb", 0.2402, 0.7512, 0.9469], ["La", 0.1717, 0.1963, 0.5841], ["O", 0.513, 0.9391, 0.8885], ["La", 0.3847, 0.0398, 0.8386], ["O", 0.6606, 0.7606, 0.7691], ["Tb", 0.1647, 0.7646, 0.6375], ["La", 0.4128, 0.3798, 0.8902], ["Tb", 0.4706, 0.7716, 0.7409], ["La", 0.2903, 0.4484, 0.6518], ["La", 0.1527, 0.1261, 0.9175]]}, "structure_after_r2scan": {"lattice_angstrom": [[10.88, 0.0, 0.0], [0.0, 10.88, 0.0], [0.0, 0.0, 33.329]], "sites_fractional": [["Si", 0.0095, 0.0173, 0.4051], ["Si", 0.2167, 0.2328, 0.4082], ["Si", 0.0113, 0.5235, 0.4167], ["Si", 0.2324, 0.7241, 0.414], ["Si", 0.5383, 0.0216, 0.4143], ["Si", 0.7495, 0.2253, 0.4061], ["Si", 0.5338, 0.5432, 0.4082], ["Si", 0.6951, 0.7051, 0.4069], ["Si", 0.1138, 0.3807, 0.3693], ["Si", 0.3774, 0.1241, 0.3722], ["Si", 0.1269, 0.8691, 0.3699], ["Si", 0.3756, 0.6272, 0.3677], ["Si", 0.6275, 0.3776, 0.3699], ["Si", 0.8775, 0.1216, 0.361], ["Si", 0.6209, 0.8729, 0.3674], ["Si", 0.8681, 0.6234, 0.3705], ["Si", 0.0019, 0.2539, 0.3252], ["Si", 0.2517, 0.9992, 0.329], ["Si", 0.9971, 0.7484, 0.329], ["Si", 0.2488, 0.4987, 0.3285], ["Si", 0.4987, 0.2514, 0.3294], ["Si", 0.7469, 0.9938, 0.3258], ["Si", 0.4969, 0.7509, 0.3259], ["Si", 0.7504, 0.4986, 0.3273], ["Si", 0.125, 0.125, 0.2856], ["Si", 0.375, 0.375, 0.2856], ["Si", 0.125, 0.625, 0.2856], ["Si", 0.375, 0.875, 0.2856], ["Si", 0.625, 0.125, 0.2856], ["Si", 0.875, 0.375, 0.2856], ["Si", 0.625, 0.625, 0.2856], ["Si", 0.875, 0.875, 0.2856], ["Si", 0.0, 0.0, 0.2448], ["Si", 0.25, 0.25, 0.2448], ["Si", 0.0, 0.5, 0.2448], ["Si", 0.25, 0.75, 0.2448], ["Si", 0.5, 0.0, 0.2448], ["Si", 0.75, 0.25, 0.2448], ["Si", 0.5, 0.5, 0.2448], ["Si", 0.75, 0.75, 0.2448], ["Si", 0.125, 0.375, 0.204], ["Si", 0.375, 0.125, 0.204], ["Si", 0.125, 0.875, 0.204], ["Si", 0.375, 0.625, 0.204], ["Si", 0.625, 0.375, 0.204], ["Si", 0.875, 0.125, 0.204], ["Si", 0.625, 0.875, 0.204], ["Si", 0.875, 0.625, 0.204], ["Si", 0.0, 0.25, 0.1632], ["Si", 0.25, 0.0, 0.1632], ["Si", 0.0, 0.75, 0.1632], ["Si", 0.25, 0.5, 0.1632], ["Si", 0.5, 0.25, 0.1632], ["Si", 0.75, 0.0, 0.1632], ["Si", 0.5, 0.75, 0.1632], ["Si", 0.75, 0.5, 0.1632], ["Si", 0.125, 0.125, 0.1224], ["Si", 0.375, 0.375, 0.1224], ["Si", 0.125, 0.625, 0.1224], ["Si", 0.375, 0.875, 0.1224], ["Si", 0.625, 0.125, 0.1224], ["Si", 0.875, 0.375, 0.1224], ["Si", 0.625, 0.625, 0.1224], ["Si", 0.875, 0.875, 0.1224], ["Si", 0.9942, 0.0031, 0.0804], ["Si", 0.2478, 0.2533, 0.0816], ["Si", 0.0038, 0.4984, 0.0803], ["Si", 0.252, 0.746, 0.0811], ["Si", 0.5046, 0.9963, 0.0812], ["Si", 0.7551, 0.2445, 0.0797], ["Si", 0.5029, 0.5, 0.0829], ["Si", 0.748, 0.7534, 0.0815], ["Si", 0.1324, 0.3808, 0.0371], ["Si", 0.3769, 0.1239, 0.044], ["Si", 0.1198, 0.8705, 0.0428], ["Si", 0.3814, 0.6204, 0.0404], ["Si", 0.6321, 0.3795, 0.0424], ["Si", 0.8725, 0.1218, 0.0334], ["Si", 0.6294, 0.8772, 0.0367], ["Si", 0.876, 0.6288, 0.0425], ["Si", 0.0258, 0.238, 0.9959], ["Si", 0.2303, 0.0137, 0.0056], ["Si", 0.9784, 0.7672, 0.9998], ["Si", 0.2934, 0.4759, 0.9957], ["Si", 0.4918, 0.2655, 0.0058], ["Si", 0.7734, 0.9635, 0.9889], ["Si", 0.5233, 0.726, 0.9999], ["Si", 0.7359, 0.5248, 0.0009], ["O", 0.6664, 0.3165, 0.556], ["Tb", 0.9741, 0.4045, 0.6624], ["O", 0.5162, 0.9412, 0.7402], ["La", 0.4872, 0.7691, 0.4893], ["N", 0.4947, 0.5581, 0.8535], ["N", 0.0021, 0.276, 0.9472], ["Tb", 0.0726, 0.4854, 0.5655], ["La", 0.7685, 0.692, 0.6974], ["N", 0.2741, 0.9602, 0.9605], ["La", 0.7473, 0.9615, 0.4838], ["Tb", 0.8261, 0.2093, 0.5775], ["N", 0.8712, 0.8505, 0.9738], ["La", 0.4301, 0.3737, 0.765], ["La", 0.6503, 0.3497, 0.4879], ["N", 0.2685, 0.5353, 0.9503], ["O", 0.0621, 0.8249, 0.5883], ["O", 0.6795, 0.5424, 0.5168], ["La", 0.7698, 0.2519, 0.9362], ["Tb", 0.8398, 0.0741, 0.6766], ["Tb", 0.191, 0.6144, 0.7296], ["N", 0.5048, 0.9546, 0.4583], ["O", 0.4137, 0.8033, 0.8226], ["O", 0.1028, 0.7761, 0.6992], ["La", 0.6278, 0.3693, 0.6791], ["O", 0.8904, 0.9157, 0.8258], ["La", 0.9916, 0.1213, 0.8213], ["O", 0.3488, 0.7672, 0.604], ["N", 0.3945, 0.1172, 0.5969], ["O", 0.4883, 0.5174, 0.4546], ["Tb", 0.0132, 0.5098, 0.822], ["O", 0.1495, 0.0696, 0.5159], ["Tb", 0.2995, 0.6276, 0.8309], ["O", 0.0315, 0.3219, 0.786], ["La", 0.7095, 0.9674, 0.7713], ["O", 0.7243, 0.6792, 0.6282], ["O", 0.9959, 0.2907, 0.5521], ["O", 0.1364, 0.4391, 0.7095], ["O", 0.6304, 0.3343, 0.8938], ["O", 0.8362, 0.4947, 0.7049], ["O", 0.1286, 0.123, 0.9953], ["O", 0.1695, 0.6035, 0.5233], ["O", 0.103, 0.5442, 0.6271], ["O", 0.6925, 0.7465, 0.8846], ["O", 0.6326, 0.6277, 0.9844], ["O", 0.1349, 0.2662, 0.6454], ["Tb", 0.8456, 0.3441, 0.7539], ["Tb", 0.4671, 0.9239, 0.5831], ["La", 0.0789, 0.4844, 0.9223], ["N", 0.2639, 0.3629, 0.5617], ["Tb", 0.7264, 0.9629, 0.8766], ["O", 0.3162, 0.629, 0.6762], ["Tb", 0.4948, 0.6789, 0.6436], ["O", 0.6178, 0.0434, 0.8286], ["La", 0.3515, 0.0876, 0.4912], ["O", 0.3662, 0.1472, 0.904], ["N", 0.5214, 0.4622, 0.6231], ["O", 0.1838, 0.4682, 0.8598], ["O", 0.289, 0.7758, 0.4553], ["O", 0.9512, 0.4921, 0.4601], ["O", 0.3539, 0.896, 0.5262], ["O", 0.6322, 0.3592, 0.7577], ["La", 0.997, 0.1991, 0.4858], ["Tb", 0.6923, 0.609, 0.8321], ["O", 0.096, 0.0418, 0.762], ["O", 0.8014, 0.4875, 0.9581], ["Tb", 0.7131, 0.508, 0.5847], ["O", 0.8136, 0.4537, 0.8151], ["N", 0.934, 0.2366, 0.7015], ["O", 0.8185, 0.1482, 0.8764], ["O", 0.8262, 0.2838, 0.4429], ["La", 0.1304, 0.2251, 0.7243], ["O", 0.9017, 0.8214, 0.5162], ["Tb", 0.4658, 0.2986, 0.5746], ["O", 0.6596, 0.1525, 0.6778], ["Tb", 0.8486, 0.6316, 0.4973], ["N", 0.1323, 0.6128, 0.4207], ["N", 0.6472, 0.1263, 0.4249], ["O", 0.4616, 0.7741, 0.9574], ["Tb", 0.4816, 0.7434, 0.8882], ["N", 0.1444, 0.0062, 0.8591], ["O", 0.8159, 0.3699, 0.6217], ["La", 0.6703, 0.2588, 0.8295], ["N", 0.9557, 0.6287, 0.8788], ["O", 0.4434, 0.2584, 0.8266], ["O", 0.1145, 0.1227, 0.4174], ["O", 0.8499, 0.9034, 0.7178], ["O", 0.5387, 0.8888, 0.6444], ["Tb", 0.4709, 0.0274, 0.9466], ["O", 0.4579, 0.2786, 0.5059], ["La", 0.3009, 0.4485, 0.4961], ["Tb", 0.0569, 0.8075, 0.8523], ["Tb", 0.8299, 0.6777, 0.9282], ["O", 0.892, 0.5924, 0.5601], ["O", 0.0441, 0.6886, 0.9629], ["O", 0.3907, 0.3612, 0.9868], ["Tb", 0.0248, 0.8637, 0.7516], ["O", 0.3542, 0.585, 0.7675], ["O", 0.2576, 0.7422, 0.8877], ["La", 0.142, 0.8229, 0.5239], ["O", 0.6301, 0.8688, 0.5405], ["O", 0.8176, 0.1326, 0.5158], ["O", 0.7094, 0.0153, 0.9471], ["O", 0.5618, 0.2013, 0.9687], ["N", 0.0971, 0.6936, 0.7943], ["O", 0.2387, 0.2792, 0.4542], ["La", 0.844, 0.8262, 0.5836], ["O", 0.94, 0.9958, 0.447], ["O", 0.5729, 0.6477, 0.705], ["N", 0.4108, 0.2893, 0.7001], ["O", 0.8067, 0.1587, 0.7824], ["O", 0.7173, 0.7441, 0.4542], ["O", 0.8594, 0.0376, 0.6125], ["La", 0.4748, 0.062, 0.6799], ["Tb", 0.2444, 0.7481, 0.9511], ["La", 0.1765, 0.1687, 0.5849], ["O", 0.5177, 0.9423, 0.8909], ["La", 0.3902, 0.0288, 0.84], ["O", 0.6751, 0.7369, 0.7809], ["Tb", 0.1758, 0.7327, 0.6355], ["La", 0.4255, 0.3744, 0.8895], ["Tb", 0.4887, 0.7478, 0.7584], ["La", 0.2979, 0.4154, 0.651], ["La", 0.1597, 0.1068, 0.9184]]}, "definitions": "The barrier for holes is the channel's valence edge less the insulator's, and that for electrons is the insulator's conduction edge less the channel's. By our own rule, the glass's valence edge passes over one filled level for every 20 anions, which in oxides usually puts it 0.2 to 0.7 eV under the highest, and with nitrogen can put it further. Its conduction edge passes over up to as many empty levels that are spread over fewer than ten atoms.", "run_times": ["r²SCAN and HSE06 on the channel's crystal in our DFT code (8 atoms): 26 s on 16 vCPUs (Intel Xeon).", "melt, quench and vibrations of the glass with PET-MAD, 6 runs (95 atoms): 1,534 to 2,235 s each on 4 vCPUs (AMD EPYC).", "r²SCAN relaxation of the glass in our DFT code, 6 runs (95 atoms): 331 to 864 s each on 16 vCPUs (AMD EPYC, Intel Xeon).", "levels of the glass in our DFT code, once with HSE06 and twice with dielectric-dependent PBE0, 6 runs (95 atoms): 306 to 1,058 s each on 16 vCPUs (AMD EPYC, Intel Xeon).", "melt and quench of the insulator on the channel with PET-MAD, 10 runs (211 atoms): 550 to 1,166 s each on 16 vCPUs (AMD EPYC, Intel Xeon).", "r²SCAN relaxation of the stack in our DFT code, 10 runs (211 atoms): 179 to 381 s each on 16 vCPUs (AMD EPYC)."]}